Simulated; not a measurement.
{"material": "amorphous SiO₂/largely crystalline HfO₂ with an oxide layer of 50% Dy and 50% Ti", "family": "dipole layers between amorphous silica and largely crystalline hafnia", "design": {"dopant": "Dy", "codopant": "Ti", "share": 50}, "added_cations_1e14_per_cm2": {"Dy": 3.63, "Ti": 3.63}, "method": "Learned potentials made this structure. NEP89 quenched the two films, and PET-MAD relaxed them, and then, with every mass set to 25 u, melted the middle of the stack at 5000 K, held it at 3200 K for 4.5 ps, cooled it to 1400 K in 9 ps and then to 100 K, and relaxed it. r²SCAN in our DFT code at 500 eV (PAW, Γ point, dipole correction) then relaxed it for up to 12 steps, towards 0.12 eV/Å. Atoms tagged 0 stayed where the potentials put them, and those tagged 2 moved as one body. The undoped stacks' and crystalline oxides' values were calculated beforehand in our DFT code, with the same PAW files. A threshold shift is the vacuum step of a blank, which is the same stack with a layer of HfO₂, less this stack's. The learned potential is poor for open 4f shells, so it melted Y in place of Dy, and only the DFT relaxation tells the two apart. There Dy is trivalent, with its 4f electrons held in the core, so their levels are left out of the gap.", "check_against_measurements": "This method missed its check: for six elements, differences between mean shifts were 0.32 V off, where 0.25 was allowed and predicting no change gives 0.44. That supports a large change's direction, and not its size. The other quantities are unchecked. Measured with Dy alone, in other stacks: about −0.25 V from a 1 nm cap, of which an unknown share reached the interface (Van Elshocht et al., Journal of Vacuum Science and Technology B 27, 209, 2009). Measured with Ti alone, in other stacks: about +0.25 V for 1 nm of its oxide (Maeng et al., Applied Physics Letters 96, 082905, 2010).", "limits": "There is no silicon channel, gate metal or fixed charge, and the layer was put at the interface by hand. The potentials have no explicit long-range electrostatics. PET-MAD's energies favour large dipoles more than r²SCAN's do, so it probably exaggerates differences between layers. The slab's free faces can set its gap. The melt's height is fixed by an assumed volume for each oxide, which the added thickness mostly repeats.", "note": "This is one small glass. Its step scatters from glass to glass by 0.6 to 1.2 V, depending on the layer, so only the mean of many is a prediction. A state's shares are as our DFT code divides it among the atoms, and another division would give other shares.", "caution": "Some of these results are doubtful; see the notes after them.", "zero_of_the_shifts": "The blank only adds HfO₂ to HfO₂, which should shift nothing, yet its vacuum step lies 0.26 ± 0.05 V from that of the stack with no layer, for an unknown cause. So the zero of these shifts is unsure by about that much, and those from the blank were mostly more negative than the measured ones. This layer's mean shift is negative from the blank and positive from the stack with no layer, so the calculation doesn't show which way it moves a threshold.", "threshold_shift_of_all_cells_V": {"mean": -0.219, "standard_error": 0.068, "cells": 127, "mean_from_the_stack_with_no_layer": 0.053}, "r2SCAN": {"vacuum_step_hafnia_less_silica_eV": -1.607, "slab_gap_eV": 3.618, "highest_filled_state_shares": {"Si": 0.0, "O": 0.94, "Hf": 0.05, "Dy": 0.0, "Ti": 0.0}, "lowest_empty_state_shares": {"Si": 0.0, "O": 0.22, "Hf": 0.06, "Dy": 0.01, "Ti": 0.71}, "threshold_shift_V": 0.128, "largest_force_left_eV_per_angstrom": 0.427, "dopants": {"Dy": {"effective_coordination_number": 5.28, "oxygen_bond_angstrom": 2.277, "share_of_its_oxygens_on_Si": 0.4, "share_of_its_oxygens_on_Hf": 0.5}, "Ti": {"effective_coordination_number": 4.11, "oxygen_bond_angstrom": 1.859, "share_of_its_oxygens_on_Si": 0.19, "share_of_its_oxygens_on_Hf": 0.62}}, "Si_O_Si_bridges": 43, "oxygens_on_one_Si": 10, "O_O_bonds": 0}, "structure_from_the_learned_potentials": {"cell_angstrom": [10.5, 10.5, 29.0], "elements": "Si O Si O O O O O O Si O O Si O O O Si O O O Si O O O Si O O O O O Si O Si Si Si Si Si Si O O O O O Si Si O O O Si O O Si O Si Si O O Si O Si O O O O Si O O O O O Si O O Hf O O O O O O O O Hf Hf O Hf O O Hf O O O O O O O O O Hf Hf Hf Hf Hf Hf Hf O Hf O O O O O Hf Hf Hf Hf O O O Hf O O O Hf O O O Hf O O O O O Hf Hf O O O O Hf O Hf O O O O Dy O O Ti Dy Ti O O O O O O O Ti Ti Dy Dy O O O", "tags": "0010100110000100011111110000010100001110001101101101011001100100011011102112212211121121212121122212121112211112112122112222112222121221121212211111111111111111111111", "positions_angstrom": [[4.132, 8.754, 5.901], [2.688, 8.373, 5.199], [0.659, 3.574, 13.914], [7.721, 10.191, 6.262], [1.877, 10.462, 13.219], [3.812, 10.216, 6.509], [1.936, 1.716, 6.019], [4.027, 3.076, 10.081], [6.906, 7.927, 13.779], [5.612, 3.394, 6.613], [0.353, 2.418, 8.109], [10.269, 0.332, 6.615], [8.254, 7.881, 8.436], [9.274, 2.914, 10.291], [8.756, 3.938, 7.871], [3.432, 5.638, 8.319], [9.342, 2.672, 8.703], [2.202, 1.333, 10.845], [3.227, 5.864, 12.105], [7.371, 5.742, 12.075], [5.452, 7.982, 13.008], [5.789, 5.384, 9.93], [6.419, 3.142, 10.94], [1.5, 6.305, 10.077], [0.407, 1.832, 6.571], [3.043, 1.366, 8.289], [9.001, 9.326, 8.419], [4.945, 4.82, 6.19], [0.233, 7.231, 5.521], [10.145, 8.984, 12.912], [9.237, 6.753, 5.959], [3.413, 7.718, 10.011], [8.638, 3.799, 6.245], [2.546, 6.866, 8.944], [3.883, 5.871, 6.764], [1.753, 7.31, 6.046], [2.517, 6.971, 11.216], [6.533, 2.628, 12.46], [4.587, 0.464, 10.511], [9.83, 2.774, 5.744], [2.514, 5.866, 5.869], [5.71, 3.415, 8.217], [9.865, 3.611, 12.841], [1.484, 1.234, 12.282], [7.04, 8.724, 6.043], [4.835, 6.736, 13.972], [1.71, 2.531, 13.204], [8.46, 1.379, 8.225], [5.456, 3.805, 9.777], [10.385, 1.16, 11.934], [4.424, 7.41, 6.789], [1.182, 8.903, 13.271], [5.634, 8.903, 5.239], [6.68, 6.453, 10.802], [9.409, 2.437, 11.818], [9.16, 6.843, 7.582], [8.917, 5.226, 5.531], [3.491, 1.542, 9.883], [7.77, 7.242, 9.851], [3.354, 1.25, 6.72], [6.888, 8.104, 7.565], [3.287, 5.613, 15.91], [7.098, 3.296, 5.948], [4.581, 2.198, 6.209], [8.854, 0.055, 7.375], [4.678, 9.434, 12.942], [6.886, 10.033, 11.762], [1.863, 7.658, 7.666], [4.029, 3.895, 14.038], [5.622, 7.502, 11.476], [5.399, 0.07, 11.892], [8.114, 7.74, 5.296], [9.127, 1.639, 23.747], [7.038, 1.772, 18.109], [7.984, 5.197, 20.083], [6.318, 1.636, 23.797], [9.128, 5.141, 23.744], [8.008, 8.65, 20.13], [1.388, 3.388, 21.985], [3.884, 8.637, 23.748], [8.439, 0.19, 17.826], [8.179, 6.486, 17.827], [1.368, 8.889, 18.622], [10.422, 10.386, 23.373], [5.563, 3.44, 18.199], [4.097, 3.554, 19.676], [3.878, 1.644, 23.743], [5.305, 5.229, 19.982], [7.756, 1.638, 22.274], [5.618, 1.059, 19.256], [3.92, 6.887, 21.788], [2.728, 8.675, 20.214], [9.134, 8.64, 23.747], [4.372, 8.506, 16.048], [2.954, 3.607, 17.948], [3.876, 5.141, 23.748], [6.317, 5.137, 23.798], [3.913, 3.395, 21.788], [6.623, 5.207, 18.37], [5.172, 6.888, 23.373], [6.952, 5.743, 14.053], [2.507, 5.139, 22.272], [9.391, 3.61, 19.625], [9.227, 7.089, 19.613], [4.033, 6.956, 19.658], [6.638, 3.388, 21.984], [10.425, 6.888, 23.369], [8.145, 3.541, 18.029], [6.571, 2.042, 16.204], [8.369, 1.689, 20.016], [0.501, 3.083, 18.52], [9.164, 3.387, 21.79], [1.506, 5.115, 18.196], [1.917, 1.596, 18.043], [7.755, 5.138, 22.273], [4.258, 10.202, 19.719], [9.167, 10.386, 21.789], [1.069, 5.139, 23.795], [5.229, 8.54, 19.703], [9.267, 10.244, 19.718], [1.068, 1.637, 23.801], [6.325, 8.64, 23.799], [6.642, 10.387, 21.981], [5.168, 3.388, 23.371], [5.114, 6.552, 17.939], [8.908, 0.554, 15.126], [6.643, 6.889, 21.987], [5.175, 10.386, 23.372], [1.392, 10.388, 21.985], [3.918, 10.385, 21.79], [3.0, 10.161, 18.119], [9.168, 6.89, 21.787], [2.955, 1.732, 19.918], [2.511, 8.639, 22.274], [2.504, 1.639, 22.274], [0.588, 0.345, 19.161], [2.734, 5.063, 20.079], [1.394, 6.89, 21.979], [0.086, 8.541, 20.175], [10.418, 3.387, 23.374], [0.301, 5.822, 16.785], [7.76, 8.638, 22.275], [1.075, 8.637, 23.796], [0.003, 5.405, 19.55], [5.437, 1.48, 12.792], [6.749, 3.674, 13.701], [4.501, 3.28, 16.07], [1.684, 8.405, 14.697], [9.984, 8.278, 17.851], [3.161, 5.367, 13.901], [2.897, 9.981, 15.551], [9.568, 9.926, 16.425], [3.058, 1.607, 16.327], [2.335, 7.02, 18.343], [0.015, 3.045, 15.281], [1.359, 5.004, 13.982], [6.084, 5.346, 15.969], [8.62, 5.629, 15.062], [0.876, 10.291, 16.708], [4.656, 6.762, 16.133], [9.35, 6.762, 16.369], [8.298, 9.663, 13.413], [8.411, 2.747, 15.098], [9.069, 8.44, 15.481], [8.033, 1.891, 12.544], [1.897, 8.138, 12.068]]}, "structure_after_r2SCAN": {"cell_angstrom": [10.5, 10.5, 29.0], "elements": "Si O Si O O O O O O Si O O Si O O O Si O O O Si O O O Si O O O O O Si O Si Si Si Si Si Si O O O O O Si Si O O O Si O O Si O Si Si O O Si O Si O O O O Si O O O O O Si O O Hf O O O O O O O O Hf Hf O Hf O O Hf O O O O O O O O O Hf Hf Hf Hf Hf Hf Hf O Hf O O O O O Hf Hf Hf Hf O O O Hf O O O Hf O O O Hf O O O O O Hf Hf O O O O Hf O Hf O O O O Dy O O Ti Dy Ti O O O O O O O Ti Ti Dy Dy O O O", "tags": "0010100110000100011111110000010100001110001101101101011001100100011011102112212211121121212121122212121112211112112122112222112222121221121212211111111111111111111111", "positions_angstrom": [[4.132, 8.754, 5.901], [2.688, 8.373, 5.199], [0.89, 3.514, 13.83], [7.721, 10.191, 6.262], [1.939, 10.266, 12.76], [3.812, 10.216, 6.509], [1.936, 1.716, 6.019], [3.968, 3.209, 10.029], [6.997, 8.11, 13.548], [5.612, 3.394, 6.613], [0.353, 2.418, 8.109], [10.269, 0.332, 6.615], [8.254, 7.881, 8.436], [9.32, 2.981, 10.277], [8.756, 3.938, 7.871], [3.432, 5.638, 8.319], [9.342, 2.672, 8.703], [2.1, 1.483, 10.676], [3.524, 5.723, 11.798], [7.319, 5.77, 11.929], [5.535, 8.168, 12.811], [5.764, 5.486, 9.781], [6.375, 3.276, 10.906], [1.52, 6.261, 10.094], [0.407, 1.832, 6.571], [3.043, 1.366, 8.289], [9.001, 9.326, 8.419], [4.945, 4.82, 6.19], [0.233, 7.231, 5.521], [10.182, 8.827, 12.476], [9.237, 6.753, 5.959], [3.299, 7.814, 10.04], [8.638, 3.799, 6.245], [2.546, 6.866, 8.944], [3.883, 5.871, 6.764], [1.753, 7.31, 6.046], [2.573, 6.87, 11.221], [6.559, 2.781, 12.424], [4.551, 0.632, 10.48], [9.83, 2.774, 5.744], [2.514, 5.866, 5.869], [5.71, 3.415, 8.217], [9.988, 3.513, 12.874], [1.448, 1.154, 12.091], [7.04, 8.724, 6.043], [4.915, 6.918, 13.752], [1.783, 2.286, 13.199], [8.46, 1.379, 8.225], [5.416, 3.904, 9.733], [10.331, 1.104, 11.84], [4.424, 7.41, 6.789], [1.105, 8.828, 13.135], [5.634, 8.903, 5.239], [6.649, 6.518, 10.682], [9.43, 2.45, 11.778], [9.16, 6.843, 7.582], [8.917, 5.226, 5.531], [3.462, 1.675, 9.831], [7.827, 7.266, 9.846], [3.354, 1.25, 6.72], [6.888, 8.104, 7.565], [3.264, 5.957, 15.622], [7.098, 3.296, 5.948], [4.581, 2.198, 6.209], [8.854, 0.055, 7.375], [4.71, 9.59, 12.798], [6.897, 10.195, 11.59], [1.863, 7.658, 7.666], [4.211, 4.045, 13.819], [5.649, 7.65, 11.292], [5.431, 0.245, 11.8], [8.114, 7.74, 5.296], [9.42, 2.09, 23.281], [7.358, 2.136, 17.829], [8.268, 5.626, 19.613], [6.612, 2.088, 23.331], [9.421, 5.593, 23.278], [8.311, 9.098, 19.663], [1.682, 3.839, 21.519], [4.177, 9.089, 23.282], [8.827, 0.632, 17.373], [8.435, 6.901, 17.381], [1.672, 9.291, 18.173], [10.716, 10.837, 22.907], [5.914, 3.772, 17.876], [4.346, 3.967, 19.226], [4.172, 2.095, 23.277], [5.564, 5.678, 19.486], [8.049, 2.09, 21.808], [5.935, 1.438, 18.946], [4.213, 7.338, 21.322], [3.001, 9.101, 19.76], [9.427, 9.091, 23.281], [4.265, 8.811, 15.569], [3.298, 3.967, 17.463], [4.169, 5.593, 23.282], [6.61, 5.588, 23.332], [4.206, 3.846, 21.322], [6.863, 5.62, 17.883], [5.466, 7.339, 22.908], [7.058, 5.943, 13.889], [2.8, 5.591, 21.806], [9.701, 4.09, 19.136], [9.502, 7.506, 19.147], [4.328, 7.403, 19.205], [6.932, 3.84, 21.518], [10.718, 7.34, 22.903], [8.473, 3.919, 17.509], [6.84, 2.193, 15.923], [8.681, 2.131, 19.574], [0.844, 3.539, 18.135], [9.458, 3.838, 21.324], [1.851, 5.528, 17.633], [2.139, 1.993, 17.561], [8.048, 5.59, 21.807], [4.504, 10.639, 19.265], [9.46, 10.838, 21.324], [1.362, 5.59, 23.329], [5.498, 8.99, 19.276], [9.606, 10.656, 19.273], [1.361, 2.088, 23.335], [6.618, 9.091, 23.333], [6.935, 10.839, 21.515], [5.461, 3.84, 22.905], [5.428, 7.076, 17.484], [9.239, 0.84, 14.663], [6.936, 7.341, 21.521], [5.468, 10.838, 22.906], [1.685, 10.84, 21.519], [4.211, 10.836, 21.324], [3.275, 10.559, 17.653], [9.461, 7.341, 21.321], [3.24, 2.151, 19.473], [2.804, 9.091, 21.808], [2.798, 2.09, 21.808], [0.932, 0.751, 18.784], [3.003, 5.493, 19.59], [1.688, 7.341, 21.513], [0.375, 8.947, 19.706], [10.712, 3.838, 22.908], [0.544, 6.228, 16.319], [8.053, 9.09, 21.809], [1.368, 9.088, 23.33], [0.29, 5.875, 19.0], [5.472, 1.615, 12.759], [6.849, 3.816, 13.655], [4.92, 3.415, 15.752], [1.244, 8.878, 14.726], [10.296, 8.706, 17.374], [3.303, 5.47, 13.635], [2.935, 10.416, 15.053], [9.884, 10.249, 15.989], [3.35, 1.911, 15.882], [2.665, 7.449, 17.856], [0.343, 3.201, 15.291], [1.548, 4.94, 13.621], [6.174, 5.553, 15.731], [8.791, 5.883, 14.758], [1.127, 10.906, 16.345], [4.639, 7.12, 15.797], [9.573, 7.142, 15.917], [8.458, 9.836, 13.116], [8.688, 3.0, 14.973], [9.047, 8.797, 15.133], [8.021, 1.993, 12.434], [2.052, 7.656, 12.522]]}, "notes_on_the_results": {"known_limit": "Where our DFT code holds a lanthanide's 4f shell in the core, it uses pslibrary's PAW files with an added f projector. That projector was set by agreement with VASP, so a repeat in VASP isn't wholly independent. "}, "run_times": ["melt and quench of 2 cells with the learned potential PET-MAD, 64 runs (166 atoms): 2,446 to 5,198 s each on 4 vCPUs (AMD EPYC, Intel Xeon).", "r²SCAN relaxation in our DFT code, 127 runs (166 atoms): 114 to 1,018 s each on 16 vCPUs (AMD EPYC, Intel Xeon).", "HSE06 single point in our DFT code, 4 runs (166 atoms): 541 to 1,932 s each on 16 vCPUs (AMD EPYC, Intel Xeon)."]}